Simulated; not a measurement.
{"formula": "Cs2Na3TlO4", "space_group": "P2_1/c", "property": "Bader charges", "method": {"name": "r²SCAN, with Bader's analysis of the density", "program": "our DFT code", "known_error": "In our tests on over 100 crystals, our DFT code's and VASP's mean charges of an element differed by 0.01 e in the median, and by about 0.3 e at most, in perchlorates, where our DFT code's match a calculation with all the electrons."}, "notes": ["Sites are numbered by element in the order of the structure's list, and are given only where an element's atoms differ by 0.05 e or more.", "A Bader charge is not an oxidation state: in a salt it's usually smaller, and in an alloy it also counts how the atoms share the space.", "Our own script averages the atoms' charges, and gives any maximum of the density on a bond between two like atoms of a non-metal or metalloid to those atoms.", "The values leave out spin–orbit coupling.", "The remaining notes are on the crystal's structure and ground state.", "The gap in r²SCAN is typically 20 to 30% too narrow, by our tests."], "values": {"mean_charges_e": {"Cs": 0.79, "Na": 0.85, "Tl": 1.23, "O": -1.34}, "charges_of_unlike_sites_e": {"O1": -1.39, "O2": -1.33, "O3": -1.31, "O4": -1.34}, "mean_basin_volumes_Å3": {"Cs": 34.2, "Na": 8.6, "Tl": 20.5, "O": 19.2}}, "structure": {"cell": {"a": 6.409, "b": 10.152, "c": 12.618, "beta": 111.15}, "sites": [["Cs", "4e", 0.216, 0.23, 0.1085], ["Cs", "4e", 0.2182, 0.002, 0.8641], ["Na", "4e", 0.1143, 0.7436, 0.198], ["Na", "4e", 0.1373, 0.0073, 0.4315], ["Na", "4e", 0.4089, 0.5254, 0.7945], ["Tl", "4e", 0.4022, 0.7199, 0.0631], ["O", "4e", 0.2357, 0.5586, 0.123], ["O", "4e", 0.2479, 0.1772, 0.3456], ["O", "4e", 0.2753, 0.5985, 0.6085], ["O", "4e", 0.2744, 0.6902, 0.8805]], "relaxed_in": "r²SCAN", "starting_structure": "a calculated one from the Materials Project"}, "ground_state": {"method": "r²SCAN", "program": "our DFT code", "energy_above_hull_meV_per_atom": 0, "magnetic_order": "none"}, "run_times": {"this_property": ["Our DFT code, r²SCAN single point with Bader charges (40 atoms, 54 k-points): 28 s on 16 vCPUs (AMD EPYC)."]}}